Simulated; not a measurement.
{"formula": "Eu(TeO3)I", "space_group": "P2_1/c", "property": "relaxed structure and formation energy", "method": {"name": "r²SCAN+rVV10", "program": "dft", "known_error": "On layered crystals in our tests, it missed measured formation enthalpies by 0.08 eV per atom and volumes by 1.9% on average. Its competing phases and elements may have used any of our builds. Put on one zero, their energies agreed within 0.13 meV per atom in nine of ten, but about one magnetic run in fifty ended in another state."}, "notes": ["A learned potential took the relaxation's first steps, and DFT finished it. No distortion of lower symmetry was looked for, except any that an order of spins or orbitals brings, so the crystal may be unstable against one.", "The values with spin–orbit coupling rest on a further run, with no atom moved and the spins started along c. All the others leave it out.", "The hull is built from a list of measured and predicted phases of these elements, in the same method. Most of those were relaxed by a learned potential and then loosely by DFT, which in a few left the potential's cell as it was.", "A label such as O1 counts that element's sites, in the structure's order.", "Our list of phases has no other structure of this formula, so none was compared.", "r²SCAN puts Eu's filled 4f levels too high, which narrows the gap of a compound of divalent Eu or closes it, and its volume can be 5% too small. It also binds trivalent Eu too weakly, by about 0.6 eV for each Eu atom beyond its usual error, in our test against measurement.", "Its band edges weren't searched for again with spin–orbit coupling, so its gap with that may be too wide. Its two gaps alone don't show whether spin–orbit coupling has inverted the bands.", "Beside the open 4f shell of trivalent Ce, Eu or Yb, the gap in r²SCAN+rVV10 usually opens at the 4f levels, and was 4 to 8 times too narrow in our tests on five oxides.", "r²SCAN+rVV10 can choose the wrong magnetic order, or give one to a crystal that really has none."], "caution": "Some of these results are doubtful; see the notes after them.", "structure": {"cell": {"a": 8.976, "b": 6.84, "c": 8.142, "beta": 104.17}, "sites": [["Eu", "4e", 0.0773, 0.1544, 0.3166], ["Te", "4e", 0.2377, 0.684, 0.5128], ["I", "4e", 0.3724, 0.1704, 0.6405], ["O", "4e", 0.0559, 0.6598, 0.9583], ["O", "4e", 0.1241, 0.0118, 0.8731], ["O", "4e", 0.1934, 0.62, 0.7202]], "relaxed_in": "r²SCAN+rVV10", "before_relaxation": {"source": "a guess, made by putting other elements into another crystal's structure, and relaxing or resizing it with learned potentials", "space_group": "P2_1/c", "cell": {"a": 9.563, "b": 6.898, "c": 8.268, "beta": 106.46}, "sites": [["Eu", "4e", 0.0704, 0.158, 0.325], ["Te", "4e", 0.2246, 0.6823, 0.5193], ["I", "4e", 0.3687, 0.1677, 0.6362], ["O", "4e", 0.0504, 0.6643, 0.9538], ["O", "4e", 0.1246, 0.0079, 0.8667], ["O", "4e", 0.176, 0.6124, 0.7153]]}}, "values": {"formation_energy_eV_per_atom": -1.928, "energy_above_hull_meV_per_atom": 0, "cohesive_energy_eV_per_atom": 4.41, "band_gap_eV": 0.17, "gap_is_direct": false, "least_direct_gap_eV": 0.19, "density_g_per_cm3": 6.23, "volume_Å3_per_atom": 20.19, "magnetic_order": "ferromagnetic", "kind_of_order_is_decided_in_this_method": false, "net_moment_μB_per_formula_unit": 6.0, "formation_energy_with_spin_orbit_eV_per_atom": -1.929, "band_gap_with_spin_orbit_eV": 0.1, "dimensions_of_bonding": 2, "is_polar": false, "nearest_neighbours_Å": {"Te–O": 1.88, "Eu–O": 2.35, "Eu–I": 3.25}, "neighbours": {"Eu": "7 O at 2.35 to 2.83 Å and 2 I at 3.25 and 3.52 Å", "Te": "3 O (1 at 1.88, 1 at 1.89 and 1 at 1.91 Å) [TeO₃ trigonal pyramid]", "I": "2 Eu at 3.25 and 3.52 Å (78° apart)", "O1": "1 Te at 1.91 Å and 3 Eu (1 at 2.42, 1 at 2.47 and 1 at 2.60 Å)", "O2": "1 Te at 1.89 Å and 2 Eu at 2.35 and 2.36 Å", "O3": "1 Te at 1.88 Å and 2 Eu at 2.37 and 2.83 Å"}, "shortest_distances_of_other_pairs_Å": {"Eu–Te": 3.39, "Eu–Eu": 3.75}, "lowest_mixture_of_other_formulas": [{"formula": "Eu5O4(TeO3)2I3", "space_group": "C2/m", "share_of_atoms": 0.476, "formation_energy_eV_per_atom": -2.37, "structure_is_by_analogy": true}, {"formula": "Eu2Te4O11", "space_group": "C2/c", "share_of_atoms": 0.405, "formation_energy_eV_per_atom": -1.846, "structure_is_from": "the Materials Project"}, {"formula": "TeI4", "space_group": "Pnma", "share_of_atoms": 0.119, "formation_energy_eV_per_atom": -0.13, "structure_is_from": "the Materials Project"}], "energy_above_that_mixture_meV_per_atom": -37}, "notes_on_the_results": {"notes": ["Through its 2 I and 7 O, Eu shares faces with 2 Eu, edges with 3 Eu and 2 Te, and corners with 3 Te. Through its 3 O, Te shares edges with 2 Eu, and corners with 3 Eu.", "The strongest bonds, judged by their lengths, form layers, and the shortest contact between those is I–O at 3.80 Å.", "The formation energy is relative to distorted bcc Eu (antiferromagnetic in r²SCAN+rVV10), trigonal Te, solid I₂ and O₂ molecules.", "Its Eu has a moment of about 6 μB, which marks it as trivalent, or nearly so. The real trivalent ion has no moment in its ground state, since its orbital moment, which is left out here, cancels its spin. r²SCAN+rVV10 also puts its one empty majority-spin 4f level at or just above the Fermi level, which closes any real gap or makes it far too narrow.", "The magnetic order is undecided, since the lowest states are too close to rank with confidence.", "The band gap is indirect, from Γ to a point near k = (0.57, 0.19, −0.37). Both edges of the gap belong to the majority spin. The least direct gap within one spin lies at Γ. Here k is in the reciprocal axes of the conventional cell."]}, "run_times": {"relaxation_and_ground_state": ["The learned potential PET-OMat, first guess at the structure, which DFT may not use (24 atoms): 14 s on 4 vCPUs (AMD EPYC).", "r²SCAN+rVV10 single point, 21 runs (spin-polarised): from 10 s (24 atoms, 48 k-points, light settings) to 57 s (24 atoms, 128 k-points) on 16 vCPUs, summing to 9.5 min.", "r²SCAN+rVV10 relaxation, 4 runs (spin-polarised): from 22 s (24 atoms, 96 k-points, 2 steps) to 1.8 min (24 atoms, 80 k-points, 9 steps) on 16 vCPUs, summing to 3.7 min.", "r²SCAN+rVV10 single point with band energies, 3 runs (24 atoms, spin-polarised): from 37 s (24 k-points, bands at 20 k-points) to 62 s (96 k-points, bands at 45 k-points) on 16 vCPUs, summing to 2.4 min.", "r²SCAN+rVV10+SOC single point with band energies (24 atoms, 24 k-points, bands at 20 k-points): 42 s on 16 vCPUs (AMD EPYC).", "Together these used 4.4 vCPU-hours."]}}